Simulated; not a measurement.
{"formula": "IrPCl2", "space_group": "P3m1", "property": "Mössbauer parameters", "of": {"nucleus": "193Ir"}, "method": {"name": "r²SCAN+rVV10", "program": "dft", "known_error": "These runs use's own PAW data, which differ from the ground state's."}, "notes": ["Spin–orbit coupling is left out, which can move the gradients at and beside Ir. In our tests it moved some heavy elements' by next to nothing, and Bi's in Bi₂Se₃ by over half.", "The remaining notes are on the crystal's structure and ground state.", "In our tests on compounds of Rh, Ir, Pd, Pt or Au with oxygen or a halogen, the gap in r²SCAN+rVV10 was typically 30 to 50% narrower than HSE06's, which may itself be too wide.", "With spin–orbit coupling a gap in r²SCAN+rVV10 is usually too narrow, so it needn't be nearer the real one than the gap without."], "values": {"sites": {"Ir": {"isomer_shift_mm_per_s": 0.1, "quadrupole_splitting_mm_per_s": -0.86, "Vzz_1e21_V_per_m2": -5.57, "asymmetry": 0, "Vzz_axis": "along c"}}}, "structure": {"cell": {"a": 3.486, "c": 7.612}, "sites": [["Ir", "1a", 0, 0, 0], ["P", "1b", "1/3", "2/3", 0.1333], ["Cl", "1b", "1/3", "2/3", 0.3989], ["Cl", "1c", "2/3", "1/3", 0.7853]], "relaxed_in": "r²SCAN+rVV10", "starting_structure": "a calculated one from the Alexandria database"}, "ground_state": {"method": "r²SCAN+rVV10", "program": "dft", "energy_above_hull_meV_per_atom": 0, "magnetic_order": "none"}, "notes_on_the_results": {"notes": ["The parameters are for atoms at rest. Velocities are for the γ ray of 73 keV. The splitting has the sign of eQVzz, for the ground level's tabulated quadrupole moment Q of +751 mb (Stone, IAEA, INDC(NDS)-0833, 2021).", "By Löwdin's projections in the DFT code, Ir's d orbitals hold 7.98 electrons, and dxy + dx²−y² − (dxz + dyz)/2 − dz² is −0.01, with z along the axis of Vzz. These counts move charge from anions to cations, so they compare only between sites with like neighbours, and to about 0.03 electron. A positive imbalance makes Vzz more positive, but uneven p orbitals, which aren't counted, often outweigh it.", "The isomer shift is against Ir metal, from the density at the nucleus by a straight line that is fitted to the measured shifts of 7 sites. So few sites make the known error itself unsure, and five of them are complex ions, which we calculated in salts of our own choice."]}, "run_times": {"this_property": ["r²SCAN+rVV10 single point with electric field gradients (4 atoms, 540 k-points): 8 s on 4 vCPUs (Intel Xeon).", "r²SCAN+rVV10 single point (4 atoms, 540 k-points): 11 s on 4 vCPUs (Intel Xeon).", "Together these used 76 vCPU-seconds."]}}